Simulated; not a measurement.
{"formula": "CaSmCuO3Cl", "space_group": "P4/nmm", "property": "band gap and magnetic moments under pressure", "method": {"name": "r²SCAN, from cells of slightly less and more volume with the shape and atoms relaxed, at 0 K", "program": "our DFT code", "known_error": "In our tests of r²SCAN on nine mostly stiff crystals without moments, the gap's dE/d ln V was on average 1.0 eV from the measured one and its dE/dP 7 meV per GPa, though a soft crystal's error per GPa can be many times that, and those tests say nothing of a magnet's slopes; none of those tests used our PAW files with 4f in the core."}, "notes": ["With 4f held in the core, the band edges are those of the other electrons, and the real crystal may have a 4f level between them.", "The remaining notes are on the crystal's structure and ground state.", "Sm is calculated as trivalent, with its 4f electrons held in the core, so their moment and levels are left out. Its PAW file is pslibrary's, regenerated with an added f projector that was set by agreement with VASP.", "Sm's empty 4f level may really lie below the conduction band, and narrow the gap.", "r²SCAN can choose the wrong magnetic order, or give one to a crystal that really has none."], "caution": "Some of these results are doubtful; see the notes after them.", "values": {"gap_slope_with_pressure_meV_per_GPa": 0.1, "gap_slope_with_log_volume_eV": 0.0, "least_direct_gap_slope_with_log_volume_eV": -0.22, "log_moment_slope_with_log_volume": 0.12, "hydrostatic_bulk_modulus_GPa": 65.7}, "structure": {"origin_choice": 2, "cell": {"a": 3.884, "c": 13.522}, "sites": [["Ca", "2c", 0.25, 0.25, 0.3367], ["Sm", "2c", 0.25, 0.25, 0.0894], ["Cu", "2c", 0.25, 0.25, 0.7778], ["O", "2a", 0.75, 0.25, 0], ["O", "4f", 0.75, 0.25, 0.2244], ["Cl", "2c", 0.25, 0.25, 0.5764]], "relaxed_in": "r²SCAN", "starting_structure": "a calculated one from the Materials Project"}, "ground_state": {"method": "r²SCAN", "program": "our DFT code", "energy_above_hull_meV_per_atom": 0, "band_gap_eV": 0.53, "magnetic_order_without_4f_moments": "antiferromagnetic"}, "notes_on_the_results": {"notes": ["With 2% less and more volume (steps of 0.02 in ln V), and the shape and atoms relaxed, in the same magnetic order, the pressure changes by +1.60 and −1.03 GPa, which is a bulk modulus of 65.7 GPa. Each 1% of volume changes a by 0.11% and c by 0.78%.", "The r²SCAN gap changes by +2 meV when squeezed and by +2 meV when stretched, so dE/d ln V is 0.00 eV and dE/dP is 0.1 meV per GPa. The two sides differ, so that slope is rough.", "The least direct gap changes by +2 meV when squeezed and by −7 meV when stretched, so its dE/d ln V is −0.22 eV and its dE/dP is 3.3 meV per GPa. The two sides differ, so that slope is rough.", "The integral of the spin density's size, which is 0.10 μB per atom, changes by −0.24% when squeezed and by +0.24% when stretched, so d ln m/d ln V is 0.12.", "A slope of under 1 eV in the volume is within the method's error, so even its sign is unsure.", "The remaining notes are on the crystal's structure and ground state.", "Without a U, the gap in r²SCAN of a compound with moments on an open d shell can be several times too narrow."]}, "run_times": {"this_property": ["Our DFT code, r²SCAN relaxation in a fixed cell, 8 runs (28 atoms, 100 k-points, spin-polarised): from 30 s (1 step) to 2.9 min (5 steps) on 16 vCPUs (AMD EPYC), summing to 9.7 min.", "Our DFT code, r²SCAN single point with band energies, 3 runs (28 atoms, 100 k-points, bands at 24 k-points, spin-polarised): 30 to 38 s each on 16 vCPUs (AMD EPYC), summing to 1.8 min.", "Together these used 3.0 vCPU-hours."]}}